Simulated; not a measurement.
{"formula": "ScCo4Ge6", "space_group": "I-42m", "property": "plasma frequency and Fermi velocity", "method": {"name": "r²SCAN", "program": "The DFT code and BoltzTraP2 26.3.1", "known_error": "In our tests on 28 metals, its plasma frequencies missed the measured ones by 13% in the median and were mostly too high, most of all in the magnets Fe and FeSn, at 1.7 and 2.6 times the measured."}, "notes": ["BoltzTraP2 interpolated the bands from 126 irreducible k-points. The sums over the Fermi surface are at 300 K, without spin–orbit coupling. The plasma frequency is Drude's, unscreened. All electrons are taken to have one mean free path λ, which isn't calculated. Correlations that make electrons heavier are left out.", "The remaining notes are on the crystal's structure and ground state.", "r²SCAN puts the magnetic metals Cr, Fe and Co too low in energy beside many of their compounds, so one that has been made can seem unstable, most of all where that element is among its competing phases."], "structure": {"cell": {"a": 6.153, "c": 8.492}, "sites": [["Sc", "2a", 0, 0, 0], ["Co", "8i", 0.1813, 0.1813, 0.4205], ["Ge", "4c", 0, 0.5, 0], ["Ge", "8i", 0.1689, 0.1689, 0.7025]], "relaxed_in": "r²SCAN", "starting_structure": "a calculated one from the Alexandria database"}, "values": {"plasma_frequency_eV": 2.78, "rms_fermi_velocity_1e5_m_per_s": 3.12, "resistivity_times_mean_free_path_1e-16_ohm_m2": 21.5, "lowest_plasma_frequency_eV": 2.02, "highest_plasma_frequency_eV": 3.09, "resistivity_times_mean_free_path_along_best_axis_1e-16_ohm_m2": 17.8, "resistivity_times_mean_free_path_along_worst_axis_1e-16_ohm_m2": 36.7}, "ground_state": {"method": "r²SCAN", "program": "dft", "energy_above_hull_meV_per_atom": 14, "magnetic_order": "none"}, "notes_on_the_results": {"notes": ["The plasma frequency is 3.09 eV in the ab plane and 2.02 along c, with a root mean square of 2.78. On their own k-mesh, these sums have 0.44 states per eV and atom at the Fermi level.", "The resistivity times λ is 17.8 × 10⁻¹⁶ Ω m² in the ab plane and 36.7 along c, with a harmonic mean of 21.5."]}, "run_times": {"this_property": ["r²SCAN single point with band energies (11 atoms, 7×7×7 k-mesh, bands at 59 k-points): 26 s on 4 vCPUs (AMD EPYC).", "r²SCAN single point with band energies, 2 runs (11 atoms, 7×7×7 k-mesh): 16 s (bands at 126 k-points) and 25 s (bands at 320 k-points) on 16 vCPUs (AMD EPYC).", "BoltzTraP2, band interpolation and Boltzmann transport, 2 runs (11 atoms): 4 s (5 bands, 59 irreducible k-points) and 4 s (4 bands, 126 irreducible k-points) on 4 vCPUs (AMD EPYC).", "Together these used 13 vCPU-minutes."]}}